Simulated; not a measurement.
{"material": "amorphous SiO₂/largely crystalline HfO₂ with an oxide layer of 75% Al and 25% Ce", "family": "dipole layers between amorphous silica and largely crystalline hafnia", "design": {"dopant": "Al", "codopant": "Ce", "share": 25}, "added_cations_1e14_per_cm2": {"Al": 5.44, "Ce": 1.81}, "method": "Learned potentials made this structure. NEP89 quenched the two films, and PET-MAD relaxed them, and then, with every mass set to 25 u, melted the middle of the stack at 5000 K, held it at 3200 K for 4.5 ps, cooled it to 1400 K in 9 ps and then to 100 K, and relaxed it. r²SCAN at 500 eV (PAW, Γ point, dipole correction) then relaxed it for up to 12 steps, towards 0.12 eV/Å. Atoms tagged 0 stayed where the potentials put them, and those tagged 2 moved as one body. The undoped stacks' and crystalline oxides' values were calculated beforehand in the DFT code, with the same PAW files. A threshold shift is the vacuum step of a blank, which is the same stack with a layer of HfO₂, less this stack's.", "check_against_measurements": "This method missed its check: for six elements, differences between mean shifts were 0.32 V off, where 0.25 was allowed and predicting no change gives 0.44. That supports a large change's direction, and not its size. The other quantities are unchecked. Measured with Al alone, in other stacks: +40 mV for each 10¹⁴/cm² (Suarez-Segovia et al., IEEE Electron Device Letters), and +0.12 V for 0.56 nm of its oxide (Zheng et al., IEEE Transactions on Electron Devices, 2022). No measured shift was compared for Ce.", "limits": "There is no silicon channel, gate metal or fixed charge, and the layer was put at the interface by hand. The potentials have no explicit long-range electrostatics. PET-MAD's energies favour large dipoles more than r²SCAN's do, so it probably exaggerates differences between layers. The slab's free faces can set its gap. The melt's height is fixed by an assumed volume for each oxide, which the added thickness mostly repeats.", "note": "This is one small glass. Its step scatters from glass to glass by 0.6 to 1.2 V, depending on the layer, so only the mean of many is a prediction. A state's shares are as the DFT code divides it among the atoms, and another division would give other shares.", "zero_of_the_shifts": "The blank only adds HfO₂ to HfO₂, which should shift nothing, yet its vacuum step lies 0.26 ± 0.05 V from that of the stack with no layer, for an unknown cause. So the zero of these shifts is unsure by about that much, and those from the blank were mostly more negative than the measured ones. This layer's mean shift is negative from the blank and positive from the stack with no layer, so the calculation doesn't show which way it moves a threshold.", "threshold_shift_of_all_cells_V": {"mean": -0.021, "standard_error": 0.073, "cells": 122, "mean_from_the_stack_with_no_layer": 0.248}, "r2SCAN": {"vacuum_step_hafnia_less_silica_eV": -1.829, "slab_gap_eV": 1.68, "highest_filled_state_shares": {"Si": 0.0, "O": 0.95, "Hf": 0.04, "Al": 0.01, "Ce": 0.0}, "lowest_empty_state_shares": {"Si": 0.0, "O": 0.03, "Hf": 0.0, "Al": 0.0, "Ce": 0.96}, "threshold_shift_V": 0.213, "largest_force_left_eV_per_angstrom": 0.083, "dopants": {"Al": {"effective_coordination_number": 4.36, "oxygen_bond_angstrom": 1.812, "share_of_its_oxygens_on_Si": 0.33, "share_of_its_oxygens_on_Hf": 0.62}, "Ce": {"effective_coordination_number": 4.79, "oxygen_bond_angstrom": 2.226, "share_of_its_oxygens_on_Si": 0.36, "share_of_its_oxygens_on_Hf": 0.73}}, "Si_O_Si_bridges": 42, "oxygens_on_one_Si": 12, "O_O_bonds": 0}, "structure_from_the_learned_potentials": {"cell_angstrom": [10.5, 10.5, 29.0], "elements": "Si O Si O O O O O O Si O O O O Si Si O Si O Si O O O O Si O Si Si O O Si O O Si Si Si O O O Si O Si O O O Si Si Si Si O O O O O O O O O O O Si Si O O Si O O Si O O O O Hf O O O O O O O O O O O Hf Hf Hf O Hf O O O O O Hf Hf O O Hf O Hf O O O Hf O O O O Hf Hf O O Hf O O O O Hf Hf O O Hf Hf O O Hf O O Hf O O O Hf Hf O O O Hf O Hf O Hf O O Al O O Al Al Al O O Ce Ce O O O O Al O Al O O O", "tags": "111010101100101011100001100001100000100110101101111001101110001000011100111121222112111212221112212122221211222122212111211211122111122112212222111111111111111111111", "positions_angstrom": [[7.107, 1.366, 13.518], [10.218, 1.392, 10.604], [3.056, 9.854, 11.599], [9.895, 1.526, 6.353], [5.93, 2.47, 13.579], [2.95, 8.216, 5.631], [3.57, 9.212, 12.985], [3.954, 6.67, 9.056], [10.039, 3.694, 11.926], [9.852, 2.108, 12.031], [7.539, 0.433, 5.584], [5.524, 9.154, 5.556], [1.08, 6.921, 12.153], [8.316, 4.594, 7.996], [7.847, 9.613, 11.781], [4.426, 3.384, 8.879], [6.438, 6.836, 14.645], [7.191, 4.768, 9.135], [2.025, 2.459, 10.578], [0.412, 2.685, 6.896], [1.203, 8.597, 7.542], [1.874, 0.763, 8.52], [1.94, 2.366, 6.48], [7.033, 6.354, 9.491], [6.379, 7.185, 10.701], [10.326, 4.081, 6.331], [7.068, 9.426, 6.026], [8.041, 10.284, 8.626], [0.317, 2.795, 8.525], [5.619, 8.422, 10.044], [0.91, 1.782, 14.798], [9.375, 7.399, 7.576], [2.1, 6.208, 7.125], [9.219, 7.242, 5.959], [4.06, 9.236, 6.286], [2.875, 1.327, 7.33], [0.358, 1.45, 13.193], [3.12, 4.274, 8.55], [8.546, 5.795, 5.634], [8.862, 4.75, 11.531], [6.796, 10.442, 12.732], [1.636, 7.568, 6.352], [7.429, 7.978, 11.795], [5.764, 4.244, 8.526], [7.766, 4.081, 10.5], [3.439, 2.313, 11.358], [8.265, 1.59, 6.462], [4.215, 8.251, 9.28], [0.48, 6.743, 10.661], [4.55, 3.059, 10.451], [7.774, 10.102, 10.217], [0.289, 7.352, 5.426], [3.415, 0.221, 6.287], [9.603, 5.917, 10.71], [3.166, 8.914, 10.275], [9.588, 9.929, 8.29], [8.192, 5.349, 12.856], [3.868, 0.757, 11.419], [8.373, 1.91, 12.645], [7.849, 1.303, 8.04], [10.303, 8.498, 8.34], [2.657, 5.803, 8.6], [1.521, 5.958, 9.717], [7.112, 9.356, 7.658], [8.732, 4.411, 6.453], [4.313, 8.902, 7.837], [8.168, 8.371, 5.425], [0.982, 1.751, 9.574], [1.49, 10.126, 11.638], [0.062, 8.112, 9.886], [4.19, 2.051, 7.976], [7.878, 3.098, 5.96], [3.998, 9.924, 18.182], [3.377, 7.455, 14.876], [0.838, 6.194, 19.88], [7.734, 5.721, 19.864], [0.763, 4.214, 23.574], [0.567, 3.201, 19.197], [4.265, 4.215, 23.574], [0.764, 9.464, 23.575], [9.516, 1.805, 21.565], [4.263, 0.657, 19.94], [5.954, 3.468, 17.882], [7.765, 9.463, 23.574], [9.479, 6.876, 19.376], [5.007, 6.811, 15.886], [6.079, 7.151, 19.498], [4.266, 9.463, 23.574], [4.223, 4.676, 18.134], [6.016, 9.781, 21.755], [6.013, 1.808, 21.565], [9.516, 9.78, 21.754], [1.202, 3.29, 15.24], [7.76, 8.223, 19.325], [1.582, 7.185, 14.053], [2.514, 8.313, 23.145], [4.262, 7.023, 23.512], [5.049, 8.989, 16.367], [9.516, 3.064, 23.147], [3.297, 3.027, 12.808], [4.265, 5.648, 22.044], [7.767, 4.214, 23.575], [7.767, 7.022, 23.515], [4.266, 1.774, 23.522], [1.038, 9.882, 18.201], [2.515, 4.532, 21.756], [4.203, 5.997, 19.896], [4.794, 0.648, 15.184], [9.516, 4.528, 21.752], [6.015, 3.063, 23.148], [9.516, 8.312, 23.146], [7.732, 10.098, 16.994], [0.765, 7.022, 23.519], [4.266, 0.401, 22.049], [2.509, 7.059, 21.561], [2.688, 6.112, 17.912], [0.766, 1.773, 23.52], [1.08, 9.067, 14.235], [7.735, 4.303, 18.191], [3.346, 9.698, 14.944], [2.517, 1.811, 21.567], [5.91, 6.147, 17.718], [9.514, 1.95, 19.436], [2.515, 3.065, 23.149], [0.767, 0.656, 19.96], [9.988, 8.567, 18.441], [2.381, 2.258, 19.459], [6.016, 4.531, 21.757], [6.016, 7.056, 21.563], [5.865, 1.952, 19.404], [4.228, 3.225, 19.675], [2.68, 3.474, 17.679], [7.809, 0.49, 19.814], [7.766, 0.398, 22.047], [0.765, 5.65, 22.045], [7.762, 3.078, 19.739], [0.781, 6.102, 15.44], [7.765, 1.772, 23.517], [0.767, 0.4, 22.048], [4.934, 8.62, 19.232], [7.767, 5.647, 22.045], [9.518, 7.056, 21.563], [6.015, 8.313, 23.145], [2.516, 9.784, 21.758], [8.722, 2.712, 17.369], [8.402, 9.711, 18.595], [5.523, 0.772, 17.752], [10.296, 0.989, 15.608], [2.508, 6.946, 19.585], [0.388, 10.039, 12.924], [6.173, 0.034, 16.216], [9.373, 5.549, 17.839], [7.457, 1.055, 15.119], [0.99, 4.754, 17.036], [4.121, 2.754, 14.692], [2.419, 9.405, 16.733], [2.288, 8.689, 19.194], [5.696, 6.266, 11.818], [4.379, 4.856, 15.938], [8.788, 1.072, 16.476], [2.471, 0.889, 18.076], [6.917, 6.466, 13.056], [2.359, 1.033, 14.727], [9.285, 9.666, 12.461], [9.713, 0.49, 18.032]]}, "structure_after_r2SCAN": {"cell_angstrom": [10.5, 10.5, 29.0], "elements": "Si O Si O O O O O O Si O O O O Si Si O Si O Si O O O O Si O Si Si O O Si O O Si Si Si O O O Si O Si O O O Si Si Si Si O O O O O O O O O O O Si Si O O Si O O Si O O O O Hf O O O O O O O O O O O Hf Hf Hf O Hf O O O O O Hf Hf O O Hf O Hf O O O Hf O O O O Hf Hf O O Hf O O O O Hf Hf O O Hf Hf O O Hf O O Hf O O O Hf Hf O O O Hf O Hf O Hf O O Al O O Al Al Al O O Ce Ce O O O O Al O Al O O O", "tags": "111010101100101011100001100001100000100110101101111001101110001000011100111121222112111212221112212122221211222122212111211211122111122112212222111111111111111111111", "positions_angstrom": [[7.067, 1.185, 13.412], [10.187, 1.293, 10.524], [3.014, 9.798, 11.498], [9.895, 1.526, 6.353], [5.908, 2.299, 13.505], [2.95, 8.216, 5.631], [3.6, 9.069, 12.806], [3.954, 6.67, 9.056], [9.991, 3.566, 11.879], [9.808, 1.98, 11.952], [7.539, 0.433, 5.584], [5.524, 9.154, 5.556], [0.972, 6.783, 12.098], [8.316, 4.594, 7.996], [7.816, 9.47, 11.728], [4.426, 3.384, 8.879], [6.34, 6.587, 14.541], [7.186, 4.755, 9.114], [1.974, 2.435, 10.583], [0.412, 2.685, 6.896], [1.203, 8.597, 7.542], [1.874, 0.763, 8.52], [1.94, 2.366, 6.48], [7.022, 6.347, 9.426], [6.328, 7.114, 10.644], [10.326, 4.081, 6.331], [7.068, 9.426, 6.026], [8.041, 10.284, 8.626], [0.317, 2.795, 8.525], [5.566, 8.397, 10.088], [0.86, 1.507, 14.685], [9.375, 7.399, 7.576], [2.1, 6.208, 7.125], [9.219, 7.242, 5.959], [4.06, 9.236, 6.286], [2.875, 1.327, 7.33], [0.311, 1.296, 13.092], [3.12, 4.274, 8.55], [8.546, 5.795, 5.634], [8.84, 4.645, 11.481], [6.727, 10.276, 12.64], [1.636, 7.568, 6.352], [7.403, 7.843, 11.755], [5.764, 4.244, 8.526], [7.712, 4.02, 10.471], [3.4, 2.265, 11.326], [8.265, 1.59, 6.462], [4.197, 8.244, 9.26], [0.408, 6.658, 10.593], [4.517, 3.036, 10.45], [7.765, 10.021, 10.198], [0.289, 7.352, 5.426], [3.415, 0.221, 6.287], [9.559, 5.798, 10.626], [3.076, 8.912, 10.151], [9.588, 9.929, 8.29], [8.198, 5.238, 12.82], [3.819, 0.707, 11.35], [8.33, 1.746, 12.552], [7.849, 1.303, 8.04], [10.303, 8.498, 8.34], [2.657, 5.803, 8.6], [1.496, 5.92, 9.685], [7.112, 9.356, 7.658], [8.732, 4.411, 6.453], [4.313, 8.902, 7.837], [8.168, 8.371, 5.425], [0.963, 1.726, 9.548], [1.454, 10.05, 11.601], [0.009, 8.063, 9.882], [4.19, 2.051, 7.976], [7.878, 3.098, 5.96], [3.948, 9.493, 17.963], [3.311, 7.142, 14.613], [0.793, 5.741, 19.564], [7.671, 5.274, 19.622], [0.707, 3.734, 23.317], [0.516, 2.764, 18.989], [4.209, 3.734, 23.317], [0.708, 8.983, 23.317], [9.46, 1.325, 21.308], [4.208, 0.206, 19.695], [5.893, 3.035, 17.609], [7.708, 8.982, 23.316], [9.408, 6.45, 19.136], [4.877, 6.487, 15.719], [6.027, 6.715, 19.258], [4.21, 8.983, 23.317], [4.192, 4.249, 17.939], [5.959, 9.3, 21.497], [5.957, 1.327, 21.308], [9.46, 9.3, 21.496], [1.025, 3.009, 15.184], [7.688, 7.784, 19.042], [1.453, 6.938, 13.984], [2.458, 7.832, 22.888], [4.205, 6.543, 23.255], [4.98, 8.631, 16.161], [9.46, 2.583, 22.89], [3.259, 2.912, 12.806], [4.209, 5.168, 21.787], [7.711, 3.734, 23.318], [7.711, 6.541, 23.258], [4.21, 1.293, 23.264], [0.985, 9.45, 17.956], [2.458, 4.052, 21.499], [4.143, 5.531, 19.663], [4.786, 0.318, 14.991], [9.46, 4.047, 21.495], [5.959, 2.583, 22.891], [9.46, 7.832, 22.888], [7.706, 9.658, 16.71], [0.709, 6.541, 23.261], [4.21, -0.079, 21.792], [2.453, 6.578, 21.304], [2.701, 5.752, 17.652], [0.71, 1.292, 23.263], [1.084, 8.855, 14.113], [7.677, 3.861, 17.95], [3.299, 9.416, 14.741], [2.461, 1.33, 21.309], [5.84, 5.722, 17.487], [9.462, 1.511, 19.196], [2.459, 2.585, 22.892], [0.718, 0.211, 19.703], [9.928, 8.133, 18.202], [2.332, 1.818, 19.225], [5.96, 4.05, 21.499], [5.96, 6.576, 21.305], [5.819, 1.513, 19.173], [4.195, 2.778, 19.453], [2.636, 3.082, 17.483], [7.762, 0.028, 19.558], [7.71, -0.082, 21.79], [0.708, 5.17, 21.788], [7.696, 2.637, 19.501], [0.669, 5.852, 15.379], [7.709, 1.291, 23.259], [0.71, -0.08, 21.791], [4.814, 8.125, 18.996], [7.711, 5.167, 21.788], [9.462, 6.576, 21.306], [5.959, 7.833, 22.887], [2.46, 9.304, 21.5], [8.692, 2.287, 17.167], [8.358, 9.267, 18.323], [5.504, 0.339, 17.546], [10.282, 0.582, 15.411], [2.463, 6.529, 19.343], [0.346, 9.861, 12.855], [6.143, -0.339, 16.002], [9.301, 5.126, 17.614], [7.421, 0.799, 14.984], [0.933, 4.434, 16.919], [4.113, 2.473, 14.649], [2.374, 8.981, 16.513], [2.209, 8.262, 18.968], [5.668, 6.136, 11.722], [4.289, 4.491, 15.723], [8.76, 0.668, 16.261], [2.428, 0.47, 17.83], [6.891, 6.32, 12.956], [2.328, 0.798, 14.616], [9.235, 9.513, 12.442], [9.657, 0.054, 17.794]]}, "run_times": ["melt and quench of 2 cells with the learned potential PET-MAD, 64 runs (165 atoms): 2,062 to 5,563 s each on 4 vCPUs (AMD EPYC, Intel Xeon).", "r²SCAN relaxation, 128 runs (165 atoms): 349 to 7,947 s each on 16 vCPUs (AMD EPYC, Intel Xeon).", "HSE06 single point, 4 runs (165 atoms): 695 to 924 s each on 16 vCPUs (AMD EPYC)."]}